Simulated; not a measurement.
{"property": "binding energies and charge levels of a defect pair", "host": "cuprite Cu₂O", "formula": "Cu2O", "space_group": "Pn-3m", "defect": "a vacancy of Cu next to a vacancy of Cu", "symbol": "v_Cu–v_Cu", "method": "The defects' values and the gaps are calculated by DFT, and not measured. The main ones are the hybrid HSE06's, with r²SCAN's beside them where those were obtained. The program is the DFT code (and for some runs version 0.2.0), a plane-wave PAW code, at 420 eV, with one mean-value k-point in each supercell. In every functional the cell is held at r²SCAN's lattice, and the host's sites and the distances between them are r²SCAN's. At each charge r²SCAN relaxed many starts in the small cell (sites, bonds made or broken, spins and random moves), and the best of those in the main cell. HSE06 then relaxed the best few at the charges that might be stable, with further starts where a carrier might settle on one atom. Charged cells have Kumagai and Oba's correction (Phys. Rev. B 89, 195205), by our own code, with the static permittivity. Band edges are the perfect crystal's in the same functional, a hybrid's from a coarse mesh plus r²SCAN's change to a fine one, and they aren't shifted to the measured gap. As a check of the size, r²SCAN's lowest structures were relaxed again in the large cell. There is no spin–orbit coupling, dispersion term or vibrational energy. Each run's spin is collinear and fixed. Open shells with no net spin were tried only on dangling bonds in a covalent crystal, or where some moments had turned over by themselves. Holes on separate anions were mostly tried only with parallel spins, so their net spin is undecided.", "known_error": "Against 60 measured levels of pairs, most of them in Si and none a deep one in an oxide, this method's HSE06 missed by 0.09 eV on average and by at most 0.42, so close levels or spins may be in the wrong order, and 14 of the 60 came out metastable or at or beyond a band's edge. Against 18 measured binding energies HSE06 missed by 0.21 eV on average and by at most 0.74, nearly always binding too strongly. Other functionals' values weren't checked against measurements. Levels in wide-gap oxides and nitrides are probably less sure, since they move with the share of exact exchange. The large cell moved about 95% of r²SCAN's levels and bindings by 0.09 eV or less, though it tends to move a layered host's further. Searching 61 defects again, with three times the random moves, found a lower state in HSE06 for 5 of them, by 0.2 to 0.5 eV, and at 7 of 183 stable charges.", "definitions": "The two parts are nearest neighbours of their kinds of site, and an interstitial lies beside its partner or on an atom beside it. A binding energy is the separate parts' energy less the pair's, so it's positive where they attract. At a fixed charge the parts share it in the cheapest way that their counted states allow, which may leave a hole (h⁺) or an electron (e⁻) to the crystal. At a given Fermi level each has its own stable charge, and electrons come and go at that level. A neutral defect is the lowest of its neutral state and its charged ones with their carriers given to the crystal, at the band's edge or self-trapped. Each charge has the lowest sites, shape and spin that were found for it, so a level may join states on unlike sites. Levels are thermodynamic. Stable charges, structures and unlabelled values are HSE06's. A level at or just beyond an edge is of a localised state, and may lie inside the real gap, above all where HSE06's is too narrow. Another functional's values are for the same charges, from its own valence band, and may lie outside its own gap. They're left out where no such state was obtained in it, or its lowest isn't counted. A state isn't counted if a carrier has over 30% of its weight spread on the far half of the atoms, so shallow, hydrogen-like levels are missing, and such a donor or acceptor shows as charged across the gap. Nor is one in which the host breaks down at an extreme charge, by joining its anions with more holes than the parts bring or by further atoms leaving their sites, though most that have a milder charge's shape do count, as do most pairs with v_O at +2. Such states weren't searched in full. A state's energy is its cell's less the perfect cell's, with its electrons exchanged at the valence band's top and no reservoir for its atoms. Its nearest atoms are in Å from its middle. An atom's moment is the spin in its share of the cell, which can be a neighbour's dangling bond's. A small v is a vacancy.", "notes_with_values_in_HSE06_unless_they_name_another_method": ["Some of these results are doubtful; see the notes after them."], "band_gap_eV": {"HSE06": 2.03, "r2SCAN": 0.79}, "binding_energies": {"at_fixed_charge": [{"reaction": "v_Cu(0) + v_Cu(0) → v_Cu–v_Cu(0)", "binding_eV": {"HSE06": 0.19}}, {"reaction": "v_Cu(-1) + v_Cu(0) → v_Cu–v_Cu(-1)", "binding_eV": {"HSE06": 0.3}}, {"reaction": "v_Cu(-1) + v_Cu(-1) → v_Cu–v_Cu(-2)", "binding_eV": {"HSE06": -0.4, "r2SCAN": -0.36, "r2SCAN_in_the_large_cell": -0.35}}], "by_fermi_level_in_HSE06": [{"fermi_level": "the valence band's top", "reaction": "v_Cu(0) + v_Cu(0) → v_Cu–v_Cu(0)", "binding_eV": {"HSE06": 0.19}}, {"fermi_level": "mid-gap", "reaction": "v_Cu(-1) + v_Cu(-1) → v_Cu–v_Cu(-1) + e⁻", "binding_eV": {"HSE06": -0.4}}, {"fermi_level": "the conduction band's bottom", "reaction": "v_Cu(-1) + v_Cu(-1) → v_Cu–v_Cu(-2)", "binding_eV": {"HSE06": -0.4}}], "between_neutral_defects_in_HSE06": {"binding_eV": {"HSE06": 0.19}, "with_their_carriers_in_the_crystal": []}, "further_apart_in_r2SCAN": {"charge": -2, "about": "Some pairings beyond nearest neighbours, on the nearest pair's kinds of site, each relaxed once at its spin, with no search. A negative energy means that it's bound more strongly.", "pairings": [{"sites_apart_Å": 4.25, "energy_above_the_nearest_pair_eV": {"r2SCAN": -0.06}}, {"sites_apart_Å": 4.25, "energy_above_the_nearest_pair_eV": {"r2SCAN": -0.05}}]}}, "stable_charges_in_HSE06": [0, -1, -2], "charge_transition_levels": [{"transition": "(0/-1)", "above_valence_band_eV": {"HSE06": 0.21}, "below_conduction_band_in_HSE06_eV": 1.82}, {"transition": "(-1/-2)", "above_valence_band_eV": {"HSE06": 1.02}, "below_conduction_band_in_HSE06_eV": 1.01}], "parts_alone": {"v_Cu": {"stable_charges_in_HSE06": [0, -1], "charge_transition_levels": [{"transition": "(0/-1)", "above_valence_band_eV": {"HSE06": 0.32}, "below_conduction_band_in_HSE06_eV": 1.71}]}}, "states": [{"method": "HSE06", "charge": 0, "stable_for_fermi_levels_eV": [0.0, 0.21], "net_spin_μB": 2, "structure": "A 2-fold site of Cu is empty. A 2-fold site of Cu is empty. The two empty sites are 3.00 Å apart. Its largest moments, in μB, are 0.34 on Cu, 0.32 on Cu, 0.31 on Cu and 0.30 on Cu.", "energy_eV": {"HSE06": 13250.583}, "of_which_Kumagai_Oba_correction_eV": 0, "nearest_atoms": ["O 0.12 0.98 -2.00", "O -0.13 0.98 2.01", "O 2.00 -0.97 -0.12", "O -2.01 -0.99 0.13", "Cu 0.91 2.00 0.97", "Cu 0.97 -2.00 0.92", "Cu -0.97 -2.02 -0.91", "Cu -0.91 2.02 -0.97"], "next_state_found": {"method": "HSE06", "higher_by_eV": {"HSE06": 0.4}, "net_spin_μB": 0, "structure": "A 2-fold site of Cu is empty. A 2-fold site of Cu is empty. The two empty sites are 3.00 Å apart."}}, {"method": "HSE06", "charge": -1, "stable_for_fermi_levels_eV": [0.21, 1.02], "net_spin_μB": 1, "structure": "One Cu lies between the sites, with 3 O at 1.85 to 2.01 Å and 1 Cu at 2.51 Å. A 2-fold site of Cu is empty, 1.42 Å from the Cu. A 2-fold site of Cu is empty, 1.92 Å from the Cu. A 2-fold site of Cu is empty, 1.91 Å from the Cu. Its largest moments, in μB, are 0.65 on Cu.", "energy_eV": {"HSE06": 13250.789}, "of_which_Kumagai_Oba_correction_eV": 0.479, "nearest_atoms": ["Cu 0.06 0.05 0.23", "O 1.49 1.47 0.29", "O -0.30 -0.30 2.09", "O -2.40 1.62 0.20", "O 1.66 -2.40 0.20", "O -0.22 -0.24 -1.57", "Cu -1.52 -1.51 1.41"], "next_state_found": {"method": "HSE06", "higher_by_eV": {"HSE06": 0.22}, "net_spin_μB": 1, "structure": "A 2-fold site of Cu is empty. A 2-fold site of Cu is empty. The two empty sites are 3.00 Å apart. Its largest moments, in μB, are 0.31 on Cu and 0.31 on Cu."}}, {"method": "HSE06", "charge": -2, "stable_for_fermi_levels_eV": [1.02, 2.03], "net_spin_μB": 0, "structure": "A 2-fold site of Cu is empty. A 2-fold site of Cu is empty. The two empty sites are 3.00 Å apart.", "energy_eV": {"HSE06": 13251.812}, "of_which_Kumagai_Oba_correction_eV": 1.429, "nearest_atoms": ["O -0.99 2.10 -0.12", "O -0.99 -2.10 0.12", "O 0.99 -0.10 2.09", "O 0.99 0.10 -2.10"], "next_state_found": {"method": "HSE06", "higher_by_eV": {"HSE06": 0.21}, "net_spin_μB": 0, "structure": "One Cu lies between the sites, with 4 O at 2.13 to 2.22 Å and 4 Cu at 2.61 to 2.65 Å. A 2-fold site of Cu is empty, 3.93 Å from the Cu. A 2-fold site of Cu is empty, 1.52 Å from the Cu. A 2-fold site of Cu is empty, 1.49 Å from the Cu."}}], "search": {"charges_tried": [-4, -3, -2, -1, 0, 1], "r2SCAN_relaxations_in_the_small_cell": 218, "r2SCAN_relaxations_in_the_main_cell": 21, "HSE06_relaxations": 9}, "host_crystal": {"lattice": "relaxed in r²SCAN", "primitive_cell_Å": ["4.2457 0.0000 0.0000", "0.0000 4.2457 0.0000", "0.0000 0.0000 4.2457"], "atoms_Å": ["Cu 0.0000 0.0000 0.0000", "Cu 0.0000 2.1228 2.1228", "Cu 2.1228 2.1228 0.0000", "Cu 2.1228 0.0000 2.1228", "O 1.0614 1.0614 1.0614", "O 3.1842 3.1842 3.1842"], "static_permittivity_in_r2SCAN_xx_yy_zz": [9.2, 9.2, 9.2], "supercells": {"small": {"atoms": 72, "nearest_image_Å": 10.4}, "main": {"atoms": 120, "nearest_image_Å": 12.7, "matrix": [[-2, 1, 2], [2, -2, 1], [2, 1, 2]], "k_point": [0.23, -0.23, 0.25]}, "large": {"atoms": 240, "nearest_image_Å": 15.9}}}, "notes_on_the_results": {"notes_with_values_in_HSE06_unless_they_name_another_method": ["v_Cu–v_Cu(-1) has more of the host's atoms off their sites than at -2, so its further carriers may be held by the rearranged host as much as by the defect.", "v_Cu(0) has more of the host's atoms off their sites than at -1, so its further carriers may be held by the rearranged host as much as by the defect."]}, "run_times": ["search of many r²SCAN relaxations, four at a time, in the small cell, 8 runs (70 to 71 atoms): 411 to 1,695 s each on 16 vCPUs (AMD EPYC).", "r²SCAN relaxation, in the main cell, 24 runs: 57 to 324 s each on 8 vCPUs (AMD EPYC).", "HSE06 band edges, in the primitive cell (6 atoms): 10 s on 32 vCPUs (AMD EPYC).", "r²SCAN band edges, in the primitive cell, 2 runs (6 atoms): 4 to 7 s each on 32 vCPUs (AMD EPYC).", "HSE06 relaxation, in the main cell, 10 runs: 5 to 16 s each on one H100.", "r²SCAN relaxation, in the large cell, 4 runs: 5 to 9 s each on one H100."]}